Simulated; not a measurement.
{"formula": "Tl2TeCl6", "space_group": "Fm-3m", "property": "dielectric response", "method": {"name": "r²SCAN perturbation theory for the field, and r²SCAN+rVV10 finite displacements for the vibrations, at 0 K", "program": "dft", "known_error": "In our tests against measurements, in r²SCAN, electronic permittivities of main-group and closed-shell compounds were typically 4% too high (65 crystals)."}, "notes": ["The indices and the reflectance, at normal incidence, hold well below the gap and above the vibrations, and the polarisability is by Clausius and Mossotti's relation.", "Tensors have x along a and y in the plane of a and b, and a Born tensor is that of the atom at its site's listed position, with a row for each direction of the field.", "The listed frequencies are harmonic, at Γ and transverse, with each degenerate set given once, and a negative one is imaginary. Stability away from Γ wasn't calculated.", "The values leave out spin–orbit coupling.", "The remaining notes are on the crystal's structure and ground state.", "Without spin–orbit coupling, the gap in r²SCAN+rVV10 of a halide of Tl or Pb is typically about 10% too narrow."], "caution": "Some of these results are doubtful; see the notes after them.", "structure": {"cell": {"a": 10.003}, "sites": [["Tl", "8c", 0.25, 0.25, 0.25], ["Te", "4a", 0, 0, 0], ["Cl", "24e", 0.2537, 0, 0]], "relaxed_in": "r²SCAN+rVV10", "starting_structure": "a measured one from the Crystallography Open Database"}, "values": {"static_permittivity": null, "electronic_permittivity": 4.25, "ionic_permittivity": null, "refractive_index": 2.06, "principal_refractive_indices": [2.061, 2.061, 2.061], "birefringence": 0.0, "reflectance_below_the_gap": 0.12, "electronic_polarisability_Å3_per_formula_unit": 31.0, "static_permittivity_tensor": null, "electronic_permittivity_tensor": [[4.25, 0, 0], [0, 4.25, 0], [0, 0, 4.25]], "born_charges_e": [{"site": "Tl", "mean": 1.84}, {"site": "Te", "mean": 4.68}, {"site": "Cl", "mean": -1.39, "tensor": [[-2.45, 0, 0], [0, -0.86, 0], [0, 0, -0.86]]}], "infrared_active_frequencies_cm-1": [25, 123, 250], "permittivity_that_each_adds": null, "other_optical_frequencies_cm-1": [-34, 22, 93, 134, 249, 305], "highest_polar_longitudinal_frequency_cm-1": 298}, "ground_state": {"method": "r²SCAN+rVV10", "program": "dft", "energy_above_hull_meV_per_atom": 0, "magnetic_order": "none"}, "notes_on_the_results": {"notes": ["The static permittivity is too unsure to count as a result. A vibration at Γ is imaginary, at 34i cm⁻¹, so in r²SCAN+rVV10 the crystal would distort, unless zero-point motion or heat holds it. The ions' response holds only at a minimum. Moving the atoms along the vibration at 34i cm⁻¹ would lower the space group to I4/m, R-3 or C2/m, or further, depending on how its components are combined. As calculated, the static permittivity would be 30.2.", "The lowest optical vibration's kinetic energy is 100% Cl, and the highest one's 100% Cl.", "The structure's symmetry forbids piezoelectricity."]}, "run_times": {"this_property": ["r²SCAN+rVV10 finite-difference Γ-point phonons with their ground state (9 atoms, 4×4×4 k-mesh): 23 s on 16 vCPUs (AMD EPYC).", "r²SCAN DFPT permittivity and Born charges with their ground state (9 atoms, 4×4×4 k-mesh, further k-points of its own for the field's response): 19 s on 4 vCPUs (AMD EPYC).", "Together these used 7.4 vCPU-minutes."]}}